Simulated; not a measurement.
{"formula": "Ti4ZnGe7", "space_group": "I-4m2", "property": "orbital make-up of the electronic states", "method": {"name": "r²SCAN, with Löwdin's projections of the states", "program": "our DFT code", "known_error": "In our tests on 61 crystals, our DFT code and VASP agreed within 0.05 eV on a centre and 1 point on a share nine times in ten, but another choice of orbitals often changes a share by 10 to 60% of itself, and typically moves a centre by 0.1 eV, or by 0.3 for an early metal's d and 0.7 for a metal's p."}, "notes": ["Our DFT code projects the states on free atoms' orbitals, made orthogonal by Löwdin's method, and our own script averages over energy, so counts and shares are approximate.", "A shell's centre is the mean energy of the middle 80% of its filled states, over all its element's atoms, and its marks are the means around their 10% and 90% points. Its count includes its share of the bonds, so a formally empty shell has one too.", "In our tests against measurement (in arXiv:1505.05245 and arXiv:2007.11150), r²SCAN put the d states of Zn and Cd 1.6 to 3.2 eV too high.", "Energies are from the Fermi level, and states are counted down to −17 eV. A shell may have gaps between its marks, so its centre is a mean and needn't be a level. Weight in a distant band can pull a mark far out, and the centre too.", "Densities of states are of both spins, and are converged to about 5%, except beside narrow peaks and in dips. Those at the Fermi level are averaged over about 0.1 eV, so beside a steep edge they take in its tail.", "The rest of the states lies in shells that aren't named, such as most elements' outer s, or in no orbital, as between the atoms. Most metals' empty p shells aren't projected on, so their neighbours' counts and shares take in part of that weight."], "structure": {"cell": {"a": 3.657, "c": 28.493}, "sites": [["Ti", "4e", 0, 0, 0.1777], ["Ti", "4f", 0, 0.5, 0.0758], ["Zn", "2a", 0, 0, 0], ["Ge", "2b", 0, 0, 0.5], ["Ge", "2c", 0, 0.5, 0.25], ["Ge", "2d", 0, 0.5, 0.75], ["Ge", "4e", 0, 0, 0.3471], ["Ge", "4f", 0, 0.5, 0.588]], "relaxed_in": "r²SCAN", "starting_structure": "a calculated one, made by putting other elements into a structure from the Materials Project or the Crystallography Open Database and relaxing it with the learned potential PET-OMat"}, "values": {"filled_shells": {"Ti 3d": {"electrons_per_atom": 3.1, "centre_eV": -1.87, "lower_mark_eV": -5.8, "upper_mark_eV": -0.3}, "Zn 3d": {"electrons_per_atom": 9.9, "centre_eV": -7.44, "lower_mark_eV": -7.8, "upper_mark_eV": -6.9}, "Ge 4s": {"electrons_per_atom": 1.4, "centre_eV": -8.81, "lower_mark_eV": -11.8, "upper_mark_eV": -3.7}, "Ge 4p": {"electrons_per_atom": 2.9, "centre_eV": -3.71, "lower_mark_eV": -8.8, "upper_mark_eV": -1.2}}, "states_at_the_fermi_level_per_eV_per_atom": 0.37, "mean_states_per_eV_per_atom_in_ranges_from_the_fermi_level": {"−1.5 to 0 eV": 0.51, "−0.3 to 0 eV": 0.44, "0 to 0.3 eV": 0.31, "0 to 1.5 eV": 0.47}, "shares_at_the_fermi_level_percent": {"Ti 3d": 75, "Ge 4p": 18, "Ge 4s": 2, "the rest": 5}, "states_at_the_fermi_level_per_eV_per_atom_of_its_element": {"Ti 3d": 0.83, "Zn 3d": 0.018, "Ge 4s": 0.01, "Ge 4p": 0.11}}, "ground_state": {"method": "r²SCAN", "program": "our DFT code", "energy_above_hull_meV_per_atom": 31, "magnetic_order": "none"}, "notes_on_the_results": {"notes": ["Within 1.5 eV of the Fermi level the density of states, per eV and atom and averaged over about 0.1 eV, is highest (0.85) at the upper end of that range. Within 1.5 eV of the Fermi level it is lowest (0.22) at +0.55 eV."]}, "run_times": {"this_property": ["Our DFT code, r²SCAN single point with density of states (12 atoms, 10×10×10 k-mesh, 18×18×18 k-mesh for the density of states): 1.8 min on 16 vCPUs (AMD EPYC)."]}}